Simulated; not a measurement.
{"formula": "RbNaYCl5", "space_group": "C2/c", "property": "spin–orbit splittings at the band edges", "method": {"name": "r²SCAN with spin–orbit coupling", "program": "dft", "known_error": "In our tests on 11 semiconductors with no atom heavier than tellurium, r²SCAN's split-off energies were typically 5% under the measured ones (in Carrier and Wei, arXiv:cond-mat/0403409), while its gaps are usually too narrow, and its spin splittings have had only one test against measurement (Sakano et al., arXiv:1205.3005)."}, "notes": ["The bands, and so the gap, were made self-consistent with spin–orbit coupling, with no atom moved.", "The crystal has an inversion, which with time reversal keeps every level twofold, so no band's spins are split.", "Coordinates of k are in the reciprocal axes of the conventional cell.", "The remaining notes are on the crystal's structure and ground state.", "The gap of a halide in r²SCAN+rVV10 is typically 25 to 35% too narrow, by our tests."], "values": {"r²SCAN_gap_without_the_coupling_eV": 5.35, "r²SCAN_gap_with_the_coupling_eV": 5.35, "valence_top_at": "near k = (0, 0.17, 0)", "conduction_bottom_at": "Γ", "valence_spin_splitting_meV": 0, "valence_spin_splitting_coefficient_α_eV_Å": 0, "conduction_spin_splitting_meV": 0, "conduction_spin_splitting_coefficient_α_eV_Å": 0}, "structure": {"cell": {"a": 8.403, "b": 12.561, "c": 9.762, "beta": 106.61}, "sites": [["Rb", "4e", 0, 0.3506, 0.25], ["Na", "4e", 0, 0.6747, 0.25], ["Y", "4a", 0, 0, 0], ["Cl", "4e", 0, 0.0839, 0.25], ["Cl", "8f", 0.1101, 0.188, 0.5978], ["Cl", "8f", 0.1894, 0.4416, 0.9624]], "relaxed_in": "r²SCAN+rVV10", "starting_structure": "a calculated one from the Alexandria database"}, "ground_state": {"method": "r²SCAN+rVV10", "program": "dft", "energy_above_hull_meV_per_atom": 61, "magnetic_order": "none"}, "notes_on_the_results": {"notes": ["Without the coupling, neither edge is a threefold level that lies clear of the other bands, so no split-off energy is given."]}, "run_times": {"this_property": ["r²SCAN single point (16 atoms, 3×3×3 k-mesh): 13 s on 4 vCPUs (Intel Xeon).", "r²SCAN single point (16 atoms, 96 k-points): 15 s on 16 vCPUs (Intel Xeon).", "r²SCAN single point with band energies, 2 runs (16 atoms, 3×3×3 k-mesh): 4 s (bands at 31 k-points) and 14 s (bands at 55 k-points) on 16 vCPUs.", "r²SCAN single point with band energies (16 atoms, 3×3×3 k-mesh, bands at 17 k-points): 26 s on 4 vCPUs (Intel Xeon).", "r²SCAN+SOC single point with band energies (16 atoms, 3×3×3 k-mesh, with a search for the band edges over many further k-points): 24 s on 16 vCPUs (Intel Xeon).", "Together these used 18 vCPU-minutes."]}}